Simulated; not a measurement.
{"formula": "ZnNiSnO(PO4)2", "space_group": "Pnma", "property": "band gap", "method": {"name": "HSE06, without phonons or spin–orbit coupling, but for the values that name the coupling", "program": "dft", "known_error": "In our tests on 44 magnetic insulators of 3d metals, HSE06 missed the measured gap, mostly an edge of absorption, by 0.7 eV on average, and was usually too wide."}, "notes": ["Excitations within a partly filled d shell can absorb light far below this gap.", "That is with the moments along c, and is only an estimate, since a magnet's band edges may be other states in the two methods.", "The remaining notes are on the crystal's structure and ground state.", "r²SCAN+U can choose the wrong magnetic order, or give one to a crystal that really has none."], "caution": "The crystal's structure or ground state is in some doubt; see the notes after the results.", "values": {"band_gap_eV": 4.3, "gap_type": "direct", "valence_top_at": "Γ", "conduction_bottom_at": "Γ", "least_direct_gap_eV": 4.3, "band_gap_with_spin_orbit_eV": 4.3, "sizes_of_the_largest_moments_within_atomic_spheres_μB": {"Ni": 1.74}}, "structure": {"cell": {"a": 14.498, "b": 6.316, "c": 7.518}, "sites": [["Zn", "4c", 0.1787, 0.25, 0.0331], ["Ni", "4a", 0, 0, 0], ["Sn", "4c", 0.1184, 0.25, 0.6376], ["P", "4c", 0.3083, 0.25, 0.6263], ["P", "4c", 0.4295, 0.25, 0.1457], ["O", "4c", 0.0006, 0.25, 0.5034], ["O", "4c", 0.0632, 0.25, 0.8789], ["O", "4c", 0.2342, 0.25, 0.4767], ["O", "4c", 0.2482, 0.25, 0.7987], ["O", "4c", 0.4766, 0.25, 0.3272], ["O", "8d", 0.1335, 0.5452, 0.1151], ["O", "8d", 0.1363, 0.5628, 0.6244]], "relaxed_in": "r²SCAN+U (U = 2.4 eV on Ni)", "starting_structure": "a calculated one from the Materials Project"}, "ground_state": {"method": "r²SCAN+U", "program": "dft", "energy_above_hull_meV_per_atom": 68, "band_gap_eV": 3.17, "band_gap_with_spin_orbit_eV": 3.17, "magnetic_order": "ferromagnetic", "kind_of_order_is_decided_in_this_method": false}, "notes_on_the_results": {"notes": ["Both edges belong to the majority spin.", "Spin–orbit coupling doesn't change the gap in r²SCAN+U on this structure, and so is taken not to change HSE06's.", "The remaining notes are on the crystal's structure and ground state.", "The magnetic order is undecided, since the lowest states are too close to rank with confidence."]}, "run_times": {"this_property": ["HSE06 single point with band energies (56 atoms, 8 k-points, bands at 4 k-points, spin-polarised): 74 s on 32 vCPUs (Intel Xeon)."]}}